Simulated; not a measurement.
{"formula": "Sr2ScVO6", "space_group": "Fm-3m", "property": "refractive index and optical absorption", "method": {"name": "r²SCAN by independent particles, moved to HSE06's gap, without excitons, local fields, phonons or spin–orbit coupling", "program": "dft", "known_error": "In our tests on 54 crystals with direct gaps over 1.2 eV, it missed the refractive index measured below the gap by 3% on average, while Abbe numbers were about a quarter too high, and absorption near the edge was often only half the measured."}, "notes": ["The onsets share the error of HSE06's gap. In our tests on 25 oxides of early transition metals to which it gave 2 to 4 eV, HSE06 missed the measured gap, mostly an edge of absorption, by 0.4 eV on average, and was usually too wide.", "Coordinates of k are in the reciprocal axes of the conventional cell.", "The remaining notes are on the crystal's structure and ground state.", "The gap in r²SCAN is typically 20 to 30% too narrow, by our tests."], "caution": "Some of these results are doubtful; see the notes after them.", "structure": {"cell": {"a": 7.877}, "sites": [["Sr", "8c", 0.25, 0.25, 0.25], ["Sc", "4a", 0, 0, 0], ["V", "4b", 0.5, 0.5, 0.5], ["O", "24e", 0.2624, 0, 0]], "relaxed_in": "r²SCAN", "starting_structure": "a calculated one from the Alexandria database"}, "values": {"refractive_index_at_long_wavelengths": 2.3, "electronic_permittivity": 5.27, "refractive_index_at_589_nm": 2.45, "abbe_number": null, "onset_of_direct_absorption_at_1_per_μm_eV": 3.07, "onset_above_band_gap_eV": 0.4, "onset_of_direct_absorption_at_10_per_μm_eV": 3.29, "direct_absorption_at_589_nm_per_μm": 0, "efficiency_of_an_ideal_solar_cell_0.5_μm_thick_by_direct_absorption_percent": 4.5}, "ground_state": {"method": "r²SCAN", "program": "dft", "energy_above_hull_meV_per_atom": 66, "magnetic_order": "none"}, "notes_on_the_results": {"notes": ["Every transition is moved up by 1.05 eV, which makes the least direct gap 2.74 eV, as in HSE06. The band gap in HSE06 is 2.67 eV, and without phonons nothing is absorbed between the two.", "The transition across r²SCAN's least direct gap, at a point near k = (0.56, 0, 0), is forbidden or nearly so: its Kane energy 2|p|²/m is under 0.01 eV. The first transition at that point whose mean Kane energy is 1 eV or more lies 0.58 eV higher.", "Direct absorption that is under 1 per μm, but can still matter in a thick piece, begins at the least direct gap of 2.74 eV.", "Up to 10 eV, the mean ε₂, smoothed by 0.1 eV, has peaks of 10 at 4.2 eV, 1.4 at 5.7 eV, 6.1 at 7.3 eV and 5.4 at 8.8 eV.", "The index rises by 0.1542 from 656 to 486 nm, for an Abbe number of 9.4, which doesn't count, since the crystal absorbs at or near those wavelengths.", "Sunlight (AM1.5G) offers 4.3 mA/cm² above the band gap of 2.67 eV, of which a film 500 nm thick on a mirror, with no reflection at its front, absorbs 2.1 by direct transitions. With only the radiative loss of a perfect absorber with that gap, a film's efficiency would be 4.5%."]}, "run_times": {"this_property": ["HSE06 single point with band energies (10 atoms, 4×4×4 k-mesh, bands at 1 k-point): 9 s on 16 vCPUs (AMD EPYC).", "r²SCAN single point with independent-particle optics (10 atoms, 5×5×5 k-mesh, 89 bands, k·p interpolation between the k-points): 18 s on 4 vCPUs (AMD EPYC).", "r²SCAN single point with independent-particle optics (10 atoms, 5×5×5 k-mesh, 1 k-point for the optics, 35 empty bands): 6 s on 4 vCPUs (AMD EPYC).", "Together these used 4.0 vCPU-minutes."]}}